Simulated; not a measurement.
{"formula": "Mg6Rh2Ir", "space_group": "P-3m1", "property": "Mössbauer parameters", "of": {"nucleus": "193Ir"}, "method": {"name": "r²SCAN", "program": "dft", "known_error": "These runs use's own PAW data, which differ from the ground state's."}, "notes": ["Spin–orbit coupling is left out, which can move the gradients at and beside Ir. In our tests it moved some heavy elements' by next to nothing, and Bi's in Bi₂Se₃ by over half."], "structure": {"cell": {"a": 4.492, "c": 8.504}, "sites": [["Mg", "2c", 0, 0, 0.2982], ["Mg", "2d", "1/3", "2/3", 0.0898], ["Mg", "2d", "1/3", "2/3", 0.4354], ["Rh", "2d", "1/3", "2/3", 0.76], ["Ir", "1a", 0, 0, 0]], "relaxed_in": "r²SCAN", "starting_structure": "a calculated one from the Alexandria database"}, "values": {"sites": {"Ir": {"isomer_shift_mm_per_s": -0.24, "quadrupole_splitting_mm_per_s": -0.11, "Vzz_1e21_V_per_m2": -0.68, "asymmetry": 0, "Vzz_axis": "along c (towards a neighbouring Mg)"}}}, "ground_state": {"method": "r²SCAN", "program": "dft", "energy_above_hull_meV_per_atom": 63, "magnetic_order": "none"}, "notes_on_the_results": {"notes": ["The parameters are for atoms at rest. Velocities are for the γ ray of 73 keV. The splitting has the sign of eQVzz, for the ground level's tabulated quadrupole moment Q of +751 mb (Stone, IAEA, INDC(NDS)-0833, 2021).", "By Löwdin's projections in the DFT code, Ir's d orbitals hold 8.80 electrons, and dxy + dx²−y² − (dxz + dyz)/2 − dz² is −0.01, with z along the axis of Vzz. These counts move charge from anions to cations, so they compare only between sites with like neighbours, and to about 0.03 electron. A positive imbalance makes Vzz more positive, but uneven p orbitals, which aren't counted, often outweigh it.", "The isomer shift is against Ir metal, from the density at the nucleus by a straight line that is fitted to the measured shifts of 7 sites. So few sites make the known error itself unsure, and five of them are complex ions, which we calculated in salts of our own choice."]}, "run_times": {"this_property": ["r²SCAN single point with electric field gradients (9 atoms, 3,087 k-points): 41 s on 4 vCPUs (Intel Xeon).", "r²SCAN single point with electric field gradients on a coarser k-mesh as a check (9 atoms, 1,536 k-points): 2.3 min on 4 vCPUs (Intel Xeon).", "r²SCAN single point (9 atoms, 726 k-points): 17 s on 4 vCPUs (AMD EPYC).", "Together these used 13 vCPU-minutes."]}}